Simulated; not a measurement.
{"step": "CH3N(C)CH2CH2NCH3* → CH3N(C)CH2CH2NCH2* + H*", "face": "NiAl(110)", "about": "Part of a network of reactions for the thermal atomic layer deposition of NiAl on itself. The slab was cut from the crystal at rev-vdW-DF2's lattice (a = 2.881 Å), and is 6.2 Å thick, with its lowest 50% of atoms held and Al and Ni outermost. In rev-vdW-DF2 it had the lowest surface energy of 8 endings of 5 low-index faces that aren't polar, each in its smallest cell, at chemical potentials midway between those of the film's equilibria with its two neighbouring solids. In rev-vdW-DF2's tests of this slab with Cl, CO and an adatom, a finer k-mesh than the energies' moved an energy of adsorption by up to 0.02 eV (1.2%), a wider cell (where the site was the same) by 0.01 eV (1.1%), and more held layers by 0.04 eV (2.9%), where the percentages are of those energies' mean size.", "method": "Plane-wave PAW DFT in our DFT code. rev-vdW-DF2 made the structures and vibrations, from starts that learned potentials proposed, and r²SCAN+rVV10, optB88-vdW and RPBE are single points on those structures. optB88-vdW is close kin to rev-vdW-DF2, so their agreement shows little, and RPBE has no dispersion, so it binds large fragments too weakly. A star marks what is adsorbed. Each fragment is alone in its cell on a clean face, where a film that grows is crowded and rough. Energies are electronic, with no zero-point energy unless they say so. The slab is Al32Ni32, with its lowest 32 atoms held, in a cell of 0.94 nm² by 22.5 Å, with a dipole correction. Its k-mesh is 2×2 shifted for structures and 3×3 for energies, which are extrapolated from a Gaussian smearing of 0.2 eV. Each energy had a search for lower electronic states. rev-vdW-DF2's also tested for a magnet, and the other methods have spin only where it found one. Wavenumbers are with the slab held still, so by the reduced mass the stretch of a bond to one of its atoms is too low, by up to about half where that atom is much the lighter. Reactants and products are each at their lowest found, and apart, from runs that aren't among those timed here. Atoms count as bonded within 1.22 times the sum of their covalent radii plus 0.1 Å, and hollows of different stacking aren't told apart.", "search": "The learned potential PET-MAD began 18 scans and 40 guesses with the bonds half made, and refined the lowest, which it also tried at 24 other places. Another learned potential climbed from 32 copies of the lowest tops. DFT tried 3 of the lowest paths, and a lower one may exist. Moves between sites and conformers are taken to be faster than the step. One calculator jumped between all these structures, which is the likely cause of any warning on its trajectory's energy.", "known_errors": ["Against 15 barriers of small molecules on Ru, Rh, Ir and NiAl, derived from measurements (three are those of functionals that match molecular beams, one of them RPBE), the mean absolute error was 0.41 eV (46% of the mean size) in rev-vdW-DF2, 0.50 (55%) in r²SCAN+rVV10, 0.35 (39%) in optB88-vdW and 0.16 (18%) in RPBE. On average rev-vdW-DF2 put the 7 from the gas 0.56 eV (77%) too low, the 5 splittings on the surface 0.29 eV (31%) too low and the 3 recombinations 0.28 eV (22%) too high. In rev-vdW-DF2, 29 differences between them of over 0.2 eV (0.87 on average) were 58% off, and 86% had the right sign. So rev-vdW-DF2 missed our pass mark (0.2 eV and 25%, with differences under 50% off and 85% right in sign). RPBE met it. Trends between faces are barely tested. No measured case had a halogen, a precursor or a large ligand, or was on Mo or a silicide.", "A random 162 steps were searched again on PET-MAD alone, about three times as hard and from another seed. In rev-vdW-DF2 its top was over 0.1 eV lower (about 14% of a typical barrier) in 24, and that much higher in 11. Only 10 of the lower ones were converged saddles that lead to the products, and those were at most 0.5 eV lower.", "As a test of the program alone, VASP made r²SCAN+rVV10 single points on the same structures for 1099 steps of smaller fragments without spin. Its barriers differed from our DFT code's by a mean 0.004 eV (0.6% of their mean size), and by at most 0.03."], "outcome": "The top is a saddle that was converged on DFT's forces, with a negative curvature along its mode. DFT relaxations from its two sides gave the structures before and after it. Those could stop at 0.05 eV/Å, so either may be a shelf and no true minimum.", "top_above_the_reactants_eV": {"rev-vdW-DF2": 0.84, "r²SCAN+rVV10": 0.76, "optB88-vdW": 0.95, "RPBE": 0.95, "range": "0.19 eV, 22% of their mean size (0.19 eV without RPBE)"}, "reaction_energy_eV": {"rev-vdW-DF2": 0.03, "r²SCAN+rVV10": -0.13, "optB88-vdW": 0.12, "RPBE": 0.17, "range": "0.30 eV, 267% of their mean size (0.25 eV without RPBE)", "signs": "differ"}, "rates": {"about": "By transition-state theory, at kT/h over the highest in free energy of the top and the two sides, with no tunnelling, diffusion or count of equivalent paths. Where two fragments meet, a constant is per site, and is to be multiplied by both coverages. The adsorbate's atoms vibrate harmonically on a rigid slab, with imaginary modes and those under 50 cm⁻¹ raised to that, which understates the entropy of what is loosely bound.", "°C": [200, 300, 400], "forward": {"rev-vdW-DF2_zero_point_change_to_the_top_eV": -0.15, "rev-vdW-DF2_prefactor_over_the_top_at_300_°C_per_s": "2.6e+12", "log10_rate_constant_per_s": {"rev-vdW-DF2": [5.0, 6.3, 7.3], "r²SCAN+rVV10": [5.9, 7.1, 7.9], "optB88-vdW": [3.8, 5.4, 6.5], "RPBE": [3.8, 5.3, 6.4], "range": [2.1, 1.8, 1.5], "range_without_RPBE": [2.1, 1.7, 1.4]}}, "backward": {"rev-vdW-DF2_zero_point_change_to_the_top_eV": -0.01, "rev-vdW-DF2_prefactor_over_the_top_at_300_°C_per_s": "1.4e+13", "log10_rate_constant_per_s": {"rev-vdW-DF2": [4.6, 6.1, 7.2], "r²SCAN+rVV10": [3.7, 5.4, 6.6], "optB88-vdW": [4.4, 6.0, 7.1], "RPBE": [4.8, 6.3, 7.4], "range": [1.1, 0.9, 0.8], "range_without_RPBE": [0.9, 0.7, 0.6]}}}, "in_rev-vdW-DF2": {"apart": {"CH3N(C)CH2CH2NCH3*": "C to 2 Al and 2 Ni; N to 1 Al and 1 Ni", "CH3N(C)CH2CH2NCH2*": "C to 2 Al and 2 Ni; N to 1 Al and 1 Ni; C to 1 Ni", "H*": "H to 1 Al and 2 Ni"}, "along_the_path": {"before": {"eV_against_the_top_on_the_structures_mesh": -0.89, "parting_C14–H17_Å": 1.1, "bonded": "C to 2 Al and 2 Ni; N to 1 Al and 1 Ni"}, "top": {"eV_against_the_top_on_the_structures_mesh": 0.0, "parting_C14–H17_Å": 1.57, "bonded": "C to 2 Al and 2 Ni; N to 1 Al and 1 Ni; C to 1 Ni; H to 1 Ni"}, "after": {"eV_against_the_top_on_the_structures_mesh": -0.63, "parting_C14–H17_Å": 2.46, "bonded": "C to 2 Al and 2 Ni; N to 1 Al and 1 Ni; C to 1 Ni; H to 1 Al and 2 Ni"}}, "at_the_top": {"bonds_to_the_slab_Å": {"C1–Ni(s)": [1.92, 1.95], "C1–Al(s)": [2.17, 2.44], "N13–Al(s)": [1.93], "N13–Ni(s)": [2.05], "C14–Ni(s)": [2.1], "H17–Ni(s)": [1.51]}, "own_bonds_Å": {"C1–N2": 1.36, "N2–C3": 1.46, "N2–C7": 1.46, "C7–C10": 1.54, "C10–N13": 1.46, "N13–C14": 1.47}, "bader_charge_e": -1.65, "bader_charges_e": {"C1": -0.5, "N2": -1.07, "C3": 0.32, "C7": 0.34, "C10": 0.32, "N13": -1.25, "C14": 0.15}, "work_function_eV": {"clean": 4.89, "with_it": 3.47}, "d_band_centre_of_the_bonded_atoms_when_clean_eV": -1.53, "largest_move_of_a_slab_atom_Å": 0.45, "wavenumbers_cm-1": "1011i 80 113 140 164 184 197 219 254 275 285 352 373 460 471 545 603 663 793 807 878 909 991 1022 1034 1063 1080 1138 1161 1187 1228 1245 1287 1312 1328 1394 1413 1418 1422 1426 1442 1858 2843 2875 2888 2911 2930 2935 2970 2998 3020", "structure_Å": "C1 0.00 0.00 1.10; N2 -0.14 0.01 2.45; C3 -1.20 -0.74 3.11; H4 -0.93 -0.95 4.15; H5 -1.36 -1.68 2.57; H6 -2.16 -0.18 3.09; C7 0.49 1.06 3.25; H8 1.58 1.02 3.10; H9 0.28 0.87 4.31; C10 -0.03 2.45 2.83; H11 -1.12 2.39 2.64; H12 0.13 3.18 3.64; N13 0.64 2.93 1.62; C14 1.94 3.53 1.93; H15 2.62 2.85 2.46; H16 1.78 4.42 2.58; H17 2.87 4.52 1.13; Al(s) -1.75 1.25 -0.06; Al(s) 1.59 -1.02 0.02; Ni(s) 0.92 1.47 0.21; Ni(s) -0.98 -1.16 -0.08; Al(s) -0.18 3.75 0.08; Ni(s) 2.57 3.65 -0.07"}}, "run_times": ["a search for a fragment's poses with the learned potential PET-MAD (81 atoms): 877 s on 16 vCPUs (Intel Xeon).", "a search for a step's saddles with the learned potential PET-MAD (81 atoms): 480 s on 16 vCPUs (AMD EPYC).", "rev-vdW-DF2 search for a saddle and its ends in our DFT code, with the learned potential PET-MAD choosing the steps (81 atoms): 590 s on 16 vCPUs (Intel Xeon).", "rev-vdW-DF2 relaxation of a slab in our DFT code (64 atoms): 23 s on 16 vCPUs (AMD EPYC).", "rev-vdW-DF2 single point on a slab in our DFT code, with a search for lower electronic states, 3 runs (64 to 81 atoms): 11 to 183 s each on 16 vCPUs (AMD EPYC).", "r²SCAN+rVV10 single point on a slab in our DFT code, with a search for lower electronic states, 2 runs (64 to 81 atoms): 71 to 83 s each on 16 vCPUs (AMD EPYC).", "optB88-vdW single point on a slab in our DFT code, with a search for lower electronic states, 2 runs (64 to 81 atoms): 18 to 30 s each on 16 vCPUs (AMD EPYC).", "RPBE single point on a slab in our DFT code, with a search for lower electronic states, 2 runs (64 to 81 atoms): 17 to 29 s each on 16 vCPUs (AMD EPYC).", "searches for saddles and their ends with a learned potential, and not DFT (81 atoms): 31 s on one shared H100.", "rev-vdW-DF2 force constants of an adsorbate by finite differences in our DFT code, 3 runs (81 atoms): 371 to 479 s each on 16 vCPUs (AMD EPYC, Intel Xeon)."]}